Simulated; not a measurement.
{"property": "how strain changes a hop's barrier", "host": "bixbyite Sc2O3", "formula": "Sc2O3", "defect": "an interstitial Au", "symbol": "Au_i", "method": "Plane-wave PAW DFT, in a supercell of 160 sites with one k-point away from Γ, Gaussian smearing of 0.01 eV and no symmetry, at 0 K and without vibrations, dispersion or spin–orbit coupling. The starts are the lowest form and the highest saddle of the lowest path for long-range travel that a search with elastic bands had found in r²SCAN, without strain and with an older build. r²SCAN relaxed the atoms to 0.005 eV/Å without strain, and to 0.01 at each strain of the series. The saddle, to twice those forces, came from a minimum-mode search that tested its curvature and order once but not its ends, and was mostly followed by relaxations across that mode and our own Newton steps along it. HSE06 and PBEsol each moved the atoms again, without strain. Each method has its own lattice and elastic constants, and its cutoff's middle is 570 eV in r²SCAN, 510 eV in HSE06 and 510 eV in PBEsol. Each relaxed cell was searched for lower electronic states. A strained one starts from the unstrained structure and magnetic order, so another form may come lower under strain. Dipoles come from the stress less the perfect supercell's, averaged over the defect's own symmetry. Charged formation energies have Kumagai and Oba's correction, with r²SCAN's static permittivity and its slope in the strain. Their dipoles take the band edge's own slope, in place of the program's estimated offset. A barrier is a plain difference of energies.", "known_error": "This kind missed its check against measurements. The main methods missed five measured migration volumes, all small, by 93% of their mean size on average. Only one was in a host with a gap, germanium, where r²SCAN has the right sign but over twice the size. No saddle's anisotropy was checked. A migration volume can depend on the supercell's size, mostly in oxides and Ge. In r²SCAN a larger supercell changed 13 of 77 migration volumes by over 10% and 0.5 Å³, with a median of 19% among those. Ten of them were among the 32 in oxides, and two among the five in Ge.", "definitions": "Strain and stress are positive in tension. The conventional cell's a lies along x and its b in the plane of x and y, and tensors are listed as xx, yy, zz, yz, xz and xy. The elastic dipole is minus the formation energy's slope in the strain, with the atoms' chemical potentials fixed. The relaxation volume is that energy's slope in the pressure, where 1 Å³ is 6.24 meV/GPa. It's the crystal's change of volume at a fixed number of sites. An atom's listed neighbours are only its nearest, and may leave out bonds that are over about a tenth longer. A charged defect's values depend on where its electrons go, and have the Fermi level tied to the valence band's top unless they name the conduction band. Where a strain splits either edge, dipoles and slopes take its mean. The barrier is the saddle's energy over the lowest form's, which needn't lie beside it, and leaves out the defect's formation. The migration dipole is the saddle's less the mean over the lowest form's orientations, and a positive migration volume means that pressure raises the barrier. Under biaxial strain the crystal is a film on the named plane with a free face, and under uniaxial stress a bar along the named direction with free sides, both by linear elasticity. Slopes are for the printed orientation under each equivalent plane or direction. The series takes at each sign the one that lowers the energy most, as if the defect could turn, and does so for the form and the saddle separately, so it gives the easiest copy of this hop, which needn't be enough for long-range travel. The barrier's slopes hold only while a strain splits the lowest form's orientations by less than kT.", "notes": ["Another form lay within 0.15 eV of the lowest, and could fall below it under strain.", "This charge needn't be the stable one at a given Fermi level.", "At a biaxial strain of +2% in r²SCAN, the saddle may have changed its form, as an atom moved 0.35 Å."], "host_crystal": {"space_group": "Ia-3", "a_b_c_Å": {"r²SCAN": [9.834, 9.834, 9.834], "HSE06": [9.825, 9.825, 9.825], "PBEsol": [9.788, 9.788, 9.788]}, "volume_per_atom_Å3": {"r²SCAN": 11.89, "HSE06": 11.85, "PBEsol": 11.72}, "bulk_modulus_GPa": {"r²SCAN": 182, "HSE06": 182, "PBEsol": 179}, "elastic_constants_in_r²SCAN_GPa": {"C11": 288, "C12": 129, "C44": 93}, "band_gap_eV": {"r²SCAN": 4.44, "HSE06": 5.71, "PBEsol": 3.86}, "gap_under_pressure_meV_per_GPa": {"r²SCAN": 8.3, "HSE06": 8.1, "PBEsol": 6.1}}, "lowest_form": {"charge": 1, "net_spin_μB": 0, "structure_in_r²SCAN": {"point_group_within_0.1_Å": "1", "in_words": "One Au lies between the sites, with 2 O at 2.01 to 2.02 Å and 4 Sc at 2.68 to 2.91 Å. One Sc lies between the sites, with 3 O at 1.99 to 2.02 Å, 3 O at 2.48 to 2.54 Å, 1 Au at 2.68 Å and 2 Sc at 2.86 Å. A site of Sc, which in the perfect crystal has 6 neighbours at a mean 2.12 Å, is empty, with 6 O at 2.22 to 2.50 Å from its middle. The host's other largest moves are O by 0.43 Å and O by 0.33 Å.", "nearest_atoms_Å": ["Sc 0.94 0.72 0.70", "Au -1.02 -0.60 -0.55", "O 1.54 -1.10 1.24", "O 1.43 1.35 -1.13", "O -1.47 1.05 -1.61", "O -1.27 -1.86 1.02", "O -0.88 1.28 1.37", "O 1.18 -1.48 -1.66", "O 3.39 0.84 1.11", "O 1.06 1.16 3.20", "O 1.35 3.22 0.82", "Sc -2.81 -2.67 -0.15", "Sc 2.66 -0.20 2.81", "Sc 3.02 2.45 -0.25", "Sc -2.39 -0.17 1.98", "Sc -2.41 -0.12 -3.06"]}, "Bader_charges_and_volumes_in_r²SCAN": "Au +0.33 e and 18.8 Å³; Sc +1.98 e and 8.9 Å³; the perfect host's O -1.40 e and 14.1 Å³; the perfect host's Sc +2.10 e and 8.6 Å³", "elastic_dipole_eV": {"r²SCAN": [15.8, 16.8, 17.7, -0.3, 3.4, 2.9], "HSE06": [15.9, 16.9, 17.8, -0.2, 3.4, 3.1], "PBEsol": [14.9, 16.0, 17.1, -0.4, 3.3, 2.9]}, "relaxation_volume_Å3": {"r²SCAN": 14.7, "HSE06": 14.8, "PBEsol": 14.3}, "relaxation_volume_with_the_Fermi_level_at_the_conduction_band_Å3": {"r²SCAN": 16.1, "HSE06": 16.1, "PBEsol": 15.3}}, "saddle": {"charge": 1, "net_spin_μB": 0, "structure_in_r²SCAN": {"point_group_within_0.1_Å": "1", "in_words": "One Au lies between the sites, with 2 O at 1.97 to 2.01 Å, 1 O at 2.24 Å and 3 Sc at 2.51 to 2.62 Å. The host's other largest moves are O by 0.52 Å, Sc by 0.47 Å and Sc by 0.37 Å.", "nearest_atoms_Å": ["Au 0.00 0.00 0.00", "O -1.69 0.40 -0.94", "O 0.68 0.64 1.77", "O 1.15 -1.81 -0.63", "Sc -0.36 2.41 0.60", "Sc -0.65 -0.88 -2.35", "Sc 2.29 -0.83 0.94"]}, "Bader_charges_and_volumes_in_r²SCAN": "Au +0.29 e and 18.1 Å³", "elastic_dipole_eV": {"r²SCAN": [22.9, 24.4, 26.6, 3.3, 9.2, -1.8], "HSE06": [22.9, 24.4, 27.0, 3.6, 9.2, -1.6], "PBEsol": [22.2, 23.7, 25.7, 3.2, 8.8, -1.5]}, "relaxation_volume_Å3": {"r²SCAN": 21.7, "HSE06": 21.8, "PBEsol": 21.3}, "relaxation_volume_with_the_Fermi_level_at_the_conduction_band_Å3": {"r²SCAN": 23.0, "HSE06": 23.1, "PBEsol": 22.3}}, "hop": {"largest_moves_between_its_ends": "Au by (-0.5, 0.6, 1.0) Å", "barrier_eV": {"r²SCAN": 1.27, "HSE06": 1.18, "PBEsol": 1.17}, "migration_dipole_eV": {"r²SCAN": [6.1, 7.6, 9.9, 3.3, 9.2, -1.8], "HSE06": [6.0, 7.6, 10.2, 3.6, 9.2, -1.6], "PBEsol": [6.2, 7.6, 9.6, 3.2, 8.8, -1.5]}, "migration_volume_Å3": {"r²SCAN": 6.9, "HSE06": 7.0, "PBEsol": 7.0}, "slopes_of_the_barrier": {"meV_per_%_of_biaxial_strain": {"(0 0 1)": {"r²SCAN": -49, "HSE06": -47, "PBEsol": -50}, "(0 1 0)": {"r²SCAN": -91, "HSE06": -96, "PBEsol": -88}, "(1 0 0)": {"r²SCAN": -120, "HSE06": -125, "PBEsol": -116}}, "meV_per_%_of_strain_under_uniaxial_stress": {"[1 1 0]": {"r²SCAN": 3, "HSE06": 2, "PBEsol": 0}, "[1 -1 0]": {"r²SCAN": -40, "HSE06": -37, "PBEsol": -38}, "[1 0 -1]": {"r²SCAN": 79, "HSE06": 78, "PBEsol": 76}, "[1 0 1]": {"r²SCAN": -149, "HSE06": -151, "PBEsol": -143}, "[0 1 -1]": {"r²SCAN": -5, "HSE06": -3, "PBEsol": -5}, "[0 1 1]": {"r²SCAN": -86, "HSE06": -92, "PBEsol": -83}}}, "classical_rates_with_an_assumed_prefactor_of_1e13_per_s": {"at_400_°C": {"log10_of_hops_per_s": {"r²SCAN": 3.5, "HSE06": 4.1, "PBEsol": 4.2}, "factor_at_1_GPa_of_pressure": {"r²SCAN": 0.48, "HSE06": 0.47, "PBEsol": 0.47}, "range_of_the_methods_in_decades": 0.8}}}, "agreement_of_the_methods": "Each of the defect's volumes and slopes has 3 methods. Of the 12 that aren't close to zero, they agree on every sign, and their range is a median 5% of the largest size.", "series_in_r²SCAN": {"hydrostatic_pressure": {"volume_change_%": [-1.5, 0.0, 1.5], "pressure_GPa": [2.83, 0.0, -2.64], "lowest_form": {"mean_distance_from_Au_to_its_2_nearest_O_Å": [2.02, 2.019, 2.018]}, "saddle": {"mean_distance_from_Au_to_its_2_nearest_O_Å": [1.977, 1.988, 1.998]}, "barrier_eV": [1.396, 1.274, 1.16]}, "biaxial_strain_on_(0 0 1)_unless_another_is_named": {"strain_%": [-2.0, -1.0, 0.0, 1.0, 2.0], "stress_GPa": [-6.42, -3.11, 0.0, 2.92, 5.64], "volume_change_per_unit_strain": 1.1, "lowest_form": {"plane": ["(0 0 1)", "(0 0 1)", null, "(1 0 0)", "(1 0 0)"], "mean_distance_from_Au_to_its_2_nearest_O_Å": [2.028, 2.024, 2.019, 2.023, 2.028]}, "saddle": {"plane": ["(0 0 1)", "(0 0 1)", null, "(1 0 0)", "(1 0 0)"], "mean_distance_from_Au_to_its_2_nearest_O_Å": [1.981, 1.984, 1.988, 1.993, 1.988]}, "barrier_eV": [1.455, 1.353, 1.274, 1.179, 1.08]}, "uniaxial_stress_along_[1 1 0]_unless_another_is_named": {"strain_%": [-1.0, 0.0, 1.0], "stress_GPa": [-2.34, 0.0, 2.25], "volume_change_per_unit_strain": 0.42, "lowest_form": {"direction": ["[1 -1 0]", null, "[1 0 1]"], "mean_distance_from_Au_to_its_2_nearest_O_Å": [2.022, 2.019, 2.021]}, "saddle": {"direction": ["[1 0 -1]", null, "[1 0 1]"], "mean_distance_from_Au_to_its_2_nearest_O_Å": [1.985, 1.988, 1.994]}, "barrier_eV": [1.239, 1.274, 1.167]}}, "run_times": ["r²SCAN relaxation and search for lower states of the perfect supercell, in the DFT code (160 atoms): 311 s on 8 vCPUs (AMD EPYC).", "r²SCAN relaxation and search for lower states, in the DFT code (161 atoms): 394 s on 8 vCPUs (AMD EPYC 9755).", "r²SCAN relaxations and searches for lower states under strain of the perfect supercell, in the DFT code, 6 runs (160 atoms): 551 to 1,121 s each on 8 vCPUs (AMD EPYC).", "r²SCAN relaxations and searches for lower states under strain, in the DFT code (161 atoms): 3,717 s on 8 vCPUs (AMD EPYC 9755).", "r²SCAN saddle search and search for lower states, in the DFT code (161 atoms): 1,750 s on 8 vCPUs (AMD EPYC 9755).", "r²SCAN saddle searches and searches for lower states under strain, in the DFT code (161 atoms): 4,962 s on 8 vCPUs (AMD EPYC 9755).", "HSE06 relaxation and search for lower states of the perfect supercell, in the DFT code (160 atoms): 33 s on one H200.", "HSE06 relaxation and search for lower states, in the DFT code (161 atoms): 47 s on one H100.", "HSE06 saddle search and search for lower states, in the DFT code (161 atoms): 43 s on one H100.", "PBEsol relaxation and search for lower states of the perfect supercell, in the DFT code (160 atoms): 114 s on 8 vCPUs (AMD EPYC).", "PBEsol relaxation and search for lower states, in the DFT code (161 atoms): 171 s on 8 vCPUs (AMD EPYC 9755).", "PBEsol saddle search and search for lower states, in the DFT code (161 atoms): 258 s on 8 vCPUs (AMD EPYC 9755)."]}